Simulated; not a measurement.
{"formula": "BaCa6O(PO4)4", "space_group": "R-3m", "property": "refractive index and optical absorption", "method": {"name": "r²SCAN by independent particles, moved to HSE06's gap, without excitons, local fields, phonons or spin–orbit coupling", "program": "dft", "known_error": "In our tests on 54 crystals with direct gaps over 1.2 eV, it missed the refractive index measured below the gap by 3% on average, while Abbe numbers were about a quarter too high, and absorption near the edge was often only half the measured."}, "notes": ["The onsets share the error of HSE06's gap. In our tests on 19 crystals other than halides to which it gave over 6 eV, HSE06 missed the measured gap, mostly an edge of absorption, by 0.65 eV on average, and was usually too narrow.", "The remaining notes are on the crystal's structure and ground state.", "A measured crystal that otherwise matches it is reported with a distortion to a lower symmetry, which the calculated one lacks.", "The gap in r²SCAN is typically 20 to 30% too narrow, by our tests."], "structure": {"cell": {"a": 7.094, "c": 25.054}, "sites": [["Ba", "3a", 0, 0, 0], ["Ca", "18h", 0.1553, 0.8447, 0.4361], ["P", "6c", 0, 0, 0.1334], ["P", "6c", 0, 0, 0.317], ["O", "3b", 0, 0, 0.5], ["O", "6c", 0, 0, 0.1951], ["O", "6c", 0, 0, 0.3792], ["O", "18h", 0.1174, 0.8826, 0.7048], ["O", "18h", 0.1187, 0.8813, 0.1146]], "relaxed_in": "r²SCAN", "starting_structure": "a measured one from the Crystallography Open Database"}, "values": {"refractive_index_at_long_wavelengths": 1.68, "electronic_permittivity": 2.83, "refractive_index_at_589_nm": 1.7, "refractive_index_at_589_nm_by_polarisation": {"across c": 1.7, "along c": 1.69}, "birefringence_at_long_wavelengths": 0.006, "birefringence_at_589_nm": 0.006, "abbe_number": 67, "onset_of_direct_absorption_at_1_per_μm_eV": 6.19, "onset_above_band_gap_eV": 0.13, "onset_of_direct_absorption_at_10_per_μm_eV": 7.53, "direct_absorption_at_589_nm_per_μm": 0, "efficiency_of_an_ideal_solar_cell_0.5_μm_thick_by_direct_absorption_percent": 0.0}, "ground_state": {"method": "r²SCAN", "program": "dft", "energy_above_hull_meV_per_atom": 0, "magnetic_order": "none"}, "notes_on_the_results": {"notes": ["Every transition is moved up by 1.07 eV, which makes the least direct gap 6.07 eV, as in HSE06. That is also its band gap, to within 0.02 eV.", "The transition across r²SCAN's least direct gap, at Γ, is weak: its Kane energy 2|p|²/m is 0.74 eV, as a mean over polarisations (1.1 across c and 0.00 along c). That is summed over the 2 transitions within about 0.03 eV of the lowest. The first transition at that point whose mean Kane energy is 1 eV or more lies 2.15 eV higher.", "Some polarisation reaches 1 per μm at 6.13 eV, and at 6.97 eV all of them do, a spread of 0.84 eV. By axis, it is first reached at 6.13 eV across c and 6.97 eV along c. In between, the strongest absorption falls back to 1.7 per μm, at 6.94 eV.", "Up to 13 eV, the mean ε₂, smoothed, has peaks of 3.9 at 10.0 eV and 3.8 at 10.9 eV.", "The remaining notes are on the crystal's structure and ground state.", "The crystal's relaxation began in space group C2/m with 28 atoms in the primitive cell, and ended within 0.03 Å of the higher symmetry of space group R-3m."]}, "run_times": {"this_property": ["HSE06 single point with band energies (28 atoms, 16 k-points, bands at 1 k-point): 27 s on 16 vCPUs (AMD EPYC).", "r²SCAN single point with independent-particle optics, 2 runs (28 atoms, 48 k-points): 33 s (1 k-point for the optics, 87 empty bands) and 24 min (115 empty bands) on 4 vCPUs.", "Together these used 1.8 vCPU-hours."]}}